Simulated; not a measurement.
{"formula": "GdYRu2Si4", "space_group": "Pm", "property": "Mössbauer parameters", "of": {"nucleus": "155Gd"}, "method": {"name": "r²SCAN", "program": "dft", "known_error": "In our tests its isomer shifts missed 17 measured ones by 0.02 mm/s on average, of a range of 0.7."}, "notes": ["The parameters are for atoms at rest. Velocities are for the γ ray of 86.5 keV. The coupling is eQVzz, for the ground level's tabulated quadrupole moment Q of +1270 mb (Stone, IAEA, INDC(NDS)-0833, 2021).", "The isomer shift is against a source in SmPd₃, from the density at the nucleus by a straight line that is fitted to the measured shifts of 17 sites. Thirteen of those sites are in closely related silicides, and none is in an oxide. In our tests on three metals, Vzz was 0.4 to 1.6 times the measured one.", "Spin–orbit coupling is left out, which can move the gradients at and beside Gd. In our tests it moved some heavy elements' by next to nothing, and Bi's in Bi₂Se₃ by over half.", "The gradients are those of the magnetic state, whose order, uneven filling of the orbitals or slight distortion can give a site a gradient or an asymmetry that the structure's symmetry forbids.", "The remaining notes are on the crystal's structure and ground state.", "r²SCAN can choose the wrong magnetic order in a metal."], "caution": "The crystal's structure or ground state is in some doubt; see the notes after the results.", "values": {"sites": {"Gd": {"isomer_shift_mm_per_s": 0.58, "quadrupole_coupling_mm_per_s": 1.18, "Vzz_1e21_V_per_m2": 2.68, "asymmetry": 0.16, "Vzz_axis": "along a"}}}, "structure": {"cell": {"a": 4.426, "b": 4.008, "c": 8.173, "beta": 101.72}, "sites": [["Gd", "1a", 0, 0, 0], ["Y", "1b", 0.1663, 0.5, 0.4023], ["Ru", "1a", 0.6996, 0, 0.5855], ["Ru", "1b", 0.465, 0.5, 0.8141], ["Si", "1a", 0.2472, 0, 0.6905], ["Si", "1a", 0.6165, 0, 0.2914], ["Si", "1b", 0.5485, 0.5, 0.1095], ["Si", "1b", 0.9176, 0.5, 0.7093]], "relaxed_in": "r²SCAN", "starting_structure": "a calculated one from the Open Quantum Materials Database"}, "ground_state": {"method": "r²SCAN", "program": "dft", "energy_above_hull_meV_per_atom": 0, "magnetic_order": "ferromagnetic", "kind_of_order_is_decided_in_this_method": false}, "notes_on_the_results": {"notes": ["No hyperfine field is given, since in our tests at Eu and Gd its contact part was 3 to 8 times the whole measured field.", "The remaining notes are on the crystal's structure and ground state.", "The magnetic order is undecided, since the lowest states are too close to rank with confidence."]}, "run_times": {"this_property": ["r²SCAN single point with electric field gradients, 2 runs (8 atoms, spin-polarised): 5.5 min (2,660 k-points) and 8.5 min (1,344 k-points) on 16 vCPUs."]}}